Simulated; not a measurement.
{"formula": "Ta", "space_group": "Im-3m", "property": "a first look at the mean thermal expansion and, from orthorhombic up, each axis's", "method": {"name": "quasi-harmonic phonons in a learned potential, starting from the crystal as relaxed in r²SCAN", "program": "the learned potential PET-OMAD", "settings": {"potential": "PET-OMAD"}, "run_in": "PET-OMAD", "by_quantity": ["bulk modulus: PET-OMAD, Reuss's bound at 300 K, on a structure that the potential relaxed and DFT didn't", "Grüneisen parameter, linear thermal expansion: PET-OMAD, quasi-harmonic to first order, on a structure that the potential relaxed and DFT didn't, at 300 K", "heat capacity: PET-OMAD, quasi-harmonic to first order, at constant pressure, on a structure that the potential relaxed and DFT didn't, at 300 K", "mean linear thermal expansion: PET-OMAD, quasi-harmonic to first order, on a structure that the potential relaxed and DFT didn't"], "in_general": "The potential, not DFT, relaxes the crystal, whose phonons are calculated with it pulled and pushed. Grüneisen's relation gives the expansion, at the volume of 0 K. A potential's phonons can change erratically with strain. Which axis expands most is often wrong. The potential gives the forces and stresses. Our own scripts relax the crystal and take its compliance and force constants by finite differences, phonopy interpolates those, and the scripts sum over the modes.", "caveats": ["This first-order formula was chosen here over the full quasi-harmonic one because it matched measured expansions better, and this crystal may have been among those compared."]}, "values": {"mean_linear_thermal_expansion_at_300_K_by_a_learned_potential_in_10⁻⁶/K": 7.8, "mean_linear_thermal_expansion_from_300_to_1000_K_by_a_learned_potential_in_10⁻⁶/K": 8.0, "mean_Grüneisen_parameter_at_300_K_by_a_learned_potential": 1.82, "thermal_pressure_coefficient_at_300_K_by_a_learned_potential_in_MPa/K": 4.15, "Reuss_bulk_modulus_at_300_K_by_a_learned_potential_in_GPa": "174.2 (and 177.7 at 0 K without vibrations)", "heat_capacity_at_constant_pressure_at_300_K_by_a_learned_potential_in_J/(K·mol_of_atoms)": 24.6, "thermal_expansion_along_a_at_300_K_by_a_learned_potential_in_10⁻⁶/K": 7.8, "thermal_expansion_along_b_at_300_K_by_a_learned_potential_in_10⁻⁶/K": 7.8, "thermal_expansion_along_c_at_300_K_by_a_learned_potential_in_10⁻⁶/K": 7.8}, "structure": {"cell": {"a": 3.305}, "sites": [["Ta", "2a", 0, 0, 0]], "relaxed_in": "r²SCAN", "starting_structure": "a measured one from the Crystallography Open Database"}, "notes_on_the_results": {"notes": ["Thermal expansion, quasi-harmonic to first order, in the learned potential PET-OMAD, which learned PBEsol. The potential itself relaxed the crystal, to 17.67 Å³ per atom, and every value here is for that structure, which DFT didn't relax. The phonons are on a dense mesh, with the crystal pulled and pushed a little. It leaves out electrons, spins, defects, melting and other changes of phase, and any anharmonicity beyond the modes' shift with strain.", "At 300 K the mean linear coefficient is 7.8 × 10⁻⁶/K. The mean coefficient is 6.5 at 100 K, 7.6 at 200 K, 7.9 at 400 K, 8.0 at 500 K, 8.0 at 700 K, 8.0 at 1000 K and 8.0 at 1300 K, and averages 8.0 from 300 to 1000 K. The modes and the stiffness are kept as at 0 K, so a real crystal's coefficient usually rises further when hot.", "At 300 K the coefficient is the mean Grüneisen parameter, 1.82, times the heat capacity, 2.28 J/(K cm³), over three times the bulk modulus, 176.8 GPa by Reuss's bound, all at the volume that zero-point motion gives at 0 K. The first two multiply to the thermal pressure coefficient, by which the pressure rises at fixed volume: 4.15 MPa/K.", "The lowest third of the modes, at 66 cm⁻¹ on average, have a Grüneisen parameter of 1.67, and add 2.4 × 10⁻⁶/K to the mean coefficient. For the middle third (109 cm⁻¹) those are 1.80 and 2.6, and for the highest (149 cm⁻¹) 2.00 and 2.8.", "Zero-point motion changes the static crystal's volume by +0.19%, and warming to 300 K by a further +0.55%. That takes the bulk modulus from the static crystal's 177.7 GPa to 174.2. The heat capacity at 300 K is 24.3 J/(K·mol of atoms) at constant volume, and 24.6 at constant pressure."]}, "run_times": {"this_calculation": ["The learned potential PET-OMAD, relaxation (1 atom): 10 s on 4 vCPUs (AMD EPYC).", "The learned potential PET-OMAD, relaxation, and quasi-harmonic phonons in supercells (1-atom unit cell): 22 s on 4 vCPUs (AMD EPYC).", "Together these used 2.1 vCPU-minutes."]}}